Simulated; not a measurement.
{"formula": "Sn6PSe3S2", "space_group": "C2/m", "property": "relaxed structure and formation energy", "method": {"name": "r²SCAN+rVV10", "program": "dft"}, "notes": ["A learned potential took the relaxation's first steps, and DFT finished it. No distortion of lower symmetry was looked for, except any that an order of spins or orbitals brings, so the crystal may be unstable against one.", "The values with spin–orbit coupling rest on a further run, with no atom moved. All the others leave it out.", "The hull is built from a list of measured and predicted phases of these elements, in the same method. Most of those were relaxed by a learned potential and then loosely by DFT, which in a few left the potential's cell as it was.", "The states at the Fermi level are averaged over about 0.1 eV.", "A label such as Sn1 counts that element's sites, in the structure's order.", "Our list of phases has no other structure of this formula, so none was compared."], "structure": {"cell": {"a": 7.135, "b": 12.358, "c": 7.146, "beta": 109.24}, "sites": [["Sn", "4i", 0.2442, 0, 0.7595], ["Sn", "8j", 0.2404, 0.162, 0.2347], ["P", "2a", 0, 0, 0], ["Se", "2d", 0, 0.5, 0.5], ["Se", "4h", 0, 0.1631, 0.5], ["S", "4g", 0, 0.3304, 0]], "relaxed_in": "r²SCAN+rVV10", "before_relaxation": {"source": "a calculated one from the Alexandria database", "space_group": "C2/m", "cell": {"a": 7.221, "b": 12.553, "c": 7.213, "beta": 109.52}, "sites": [["Sn", "4i", 0.2439, 0, 0.7606], ["Sn", "8j", 0.2403, 0.1618, 0.2345], ["P", "2a", 0, 0, 0], ["Se", "2d", 0, 0.5, 0.5], ["Se", "4h", 0, 0.1631, 0.5], ["S", "4g", 0, 0.3314, 0]]}}, "values": {"formation_energy_eV_per_atom": -0.351, "energy_above_hull_meV_per_atom": 73, "cohesive_energy_eV_per_atom": 3.57, "band_gap_eV": 0.0, "states_at_fermi_level_per_eV_per_atom": 0.27, "unenhanced_sommerfeld_coefficient_mJ_per_K2_per_mol_of_atoms": 0.65, "density_g_per_cm3": 5.83, "volume_Å3_per_atom": 24.79, "magnetic_order": "none", "formation_energy_with_spin_orbit_eV_per_atom": -0.341, "band_gap_with_spin_orbit_eV": 0.0, "states_at_fermi_level_with_spin_orbit_per_eV_per_atom": 0.28, "dimensions_of_bonding": 3, "is_polar": false, "nearest_neighbours_Å": {"Sn–P": 2.81, "Sn–S": 2.86, "Sn–Se": 2.9}, "neighbours": {"Sn1": "1 P at 2.82 Å, 3 Se (2 at 2.90 and 1 at 3.00 Å) and 2 S at 2.93 Å [SnPSe₃S₂ octahedron]", "Sn2": "1 P at 2.81 Å, 2 S at 2.86 and 2.88 Å and 3 Se (2 at 2.95 and 1 at 3.06 Å) [SnPS₂Se₃ octahedron]", "P": "6 Sn (4 at 2.81 and 2 at 2.82 Å)", "Se1": "6 Sn (4 at 2.95 and 2 at 3.00 Å)", "Se2": "6 Sn (2 at 2.90, 2 at 2.95 and 2 at 3.06 Å)", "S": "6 Sn (2 at 2.86, 2 at 2.88 and 2 at 2.93 Å)"}, "shortest_distances_of_other_pairs_Å": {"Sn–Sn": 3.93}, "lowest_mixture_of_other_formulas": [{"formula": "SnSe", "space_group": "Pnma", "share_of_atoms": 0.5, "formation_energy_eV_per_atom": -0.478, "structure_is_from": "the Materials Project"}, {"formula": "SnS", "space_group": "Pnma", "share_of_atoms": 0.333, "formation_energy_eV_per_atom": -0.522, "structure_is_from": "the Materials Project"}, {"formula": "SnP", "space_group": "P-3", "share_of_atoms": 0.167, "formation_energy_eV_per_atom": -0.064, "structure_is_from": "our own calculations"}], "energy_above_that_mixture_meV_per_atom": 73}, "notes_on_the_results": {"notes": ["Through its 1 P, 3 Se and 2 S, each Sn shares edges with 12 Sn, and corners with 6 Sn (Sn–P/S/Se–Sn 176 to 180°).", "The formation energy is relative to grey Sn, black P (measured enthalpies usually start from red P or else from white P, which lies higher), trigonal Se and orthorhombic S₈.", "No moments survive from a start with parallel spins."], "on_the_method": {"known_error": "On compounds with a large volume per atom in our tests, it missed measured formation enthalpies by 0.06 eV per atom and volumes by 1.7% on average. Its competing phases and elements may have used any of our builds. Put on one zero, their energies agreed within 0.13 meV per atom in nine of ten, but about one magnetic run in fifty ended in another state."}}, "run_times": {"relaxation_and_ground_state": ["The learned potential PET-MAD, first guess at the structure, which DFT may not use (12 atoms): 14 s on 4 vCPUs (AMD EPYC).", "r²SCAN+rVV10 single point (12 atoms, 36 k-points, spin-polarised): 19 s on 4 vCPUs (AMD EPYC).", "r²SCAN+rVV10 single point, 3 runs (12 atoms): from 7 s (5×5×5 k-mesh, light settings) to 12 s (5×5×5 k-mesh, spin-polarised, light settings) on 16 vCPUs (AMD EPYC), summing to 30 s.", "r²SCAN+rVV10 relaxation (12 atoms, 135 k-points, 7 steps): 20 s on 16 vCPUs (AMD EPYC).", "r²SCAN+rVV10 single point with band energies (12 atoms, 180 k-points, bands at 241 k-points): 19 s on 16 vCPUs (AMD EPYC).", "r²SCAN+rVV10 single point with density of states (12 atoms, 4×4×4 k-mesh, 8×8×8 k-mesh for the density of states): 13 s on 16 vCPUs (AMD EPYC).", "r²SCAN+rVV10+SOC single point with density of states (12 atoms, 4×4×4 k-mesh, 8×8×8 k-mesh for the density of states): 46 s on 16 vCPUs (AMD EPYC).", "Together these used 36 vCPU-minutes."]}}